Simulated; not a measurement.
{"formula": "RhTe5", "space_group": "Cmmm", "property": "relaxed structure and formation energy", "method": {"name": "r²SCAN+rVV10", "program": "dft", "known_error": "On layered crystals in our tests, it missed measured formation enthalpies by 0.08 eV per atom and volumes by 1.9% on average. Its competing phases and elements may have used any of our builds. Put on one zero, their energies agreed within 0.13 meV per atom in nine of ten, but about one magnetic run in fifty ended in another state."}, "notes": ["A learned potential took the relaxation's first steps, and DFT finished it. No distortion of lower symmetry was looked for, except any that an order of spins or orbitals brings, so the crystal may be unstable against one.", "The values with spin–orbit coupling rest on a further run, with no atom moved. All the others leave it out.", "The hull is built from a list of measured and predicted phases of these elements, in the same method. Most of those were relaxed by a learned potential and then loosely by DFT, which in a few left the potential's cell as it was.", "In our tests the cohesive energies of 22 transition metals missed by 0.4 eV per atom on average, and a compound carries its elements' errors in proportion.", "The states at the Fermi level are averaged over about 0.1 eV.", "A label such as Te1 counts that element's sites, in the structure's order.", "The formation energy is relative to fcc Rh and trigonal Te.", "Our list of phases has no other structure of this formula, so none was compared."], "caution": "Some of these results are doubtful; see the notes after them.", "structure": {"cell": {"a": 4.037, "b": 14.659, "c": 5.876}, "sites": [["Rh", "2a", 0, 0, 0], ["Te", "2d", 0, 0, 0.5], ["Te", "4i", 0, 0.3813, 0], ["Te", "4j", 0, 0.3462, 0.5]], "relaxed_in": "r²SCAN+rVV10", "before_relaxation": {"source": "a calculated one from the Alexandria database", "space_group": "Cmmm", "cell": {"a": 4.096, "b": 14.421, "c": 5.984}, "sites": [["Rh", "2a", 0, 0, 0], ["Te", "2d", 0, 0, 0.5], ["Te", "4i", 0, 0.3795, 0], ["Te", "4j", 0, 0.3422, 0.5]]}}, "values": {"formation_energy_eV_per_atom": -0.116, "energy_above_hull_meV_per_atom": 135, "cohesive_energy_eV_per_atom": 3.17, "band_gap_eV": 0.0, "states_at_fermi_level_per_eV_per_atom": 0.37, "unenhanced_sommerfeld_coefficient_mJ_per_K2_per_mol_of_atoms": 0.87, "density_g_per_cm3": 7.08, "volume_Å3_per_atom": 28.98, "magnetic_order": "none", "formation_energy_with_spin_orbit_eV_per_atom": -0.109, "band_gap_with_spin_orbit_eV": 0.0, "states_at_fermi_level_with_spin_orbit_per_eV_per_atom": 0.38, "dimensions_of_bonding": 2, "is_polar": false, "nearest_neighbours_Å": {"Rh–Te": 2.66, "Te–Te": 2.98}, "neighbours": {"Rh": "6 Te (4 at 2.66 and 2 at 2.94 Å) [RhTe₆ octahedron, uneven bonds, angles 82 to 98°]", "Te1": "2 Rh at 2.94 Å and 4 Te at 3.03 Å", "Te2": "2 Rh at 2.66 Å (98° apart) and 2 Te at 2.98 Å", "Te3": "6 Te (2 at 2.98, 2 at 3.03 and 2 at 3.47 Å)"}, "lowest_mixture_of_other_formulas": [{"formula": "Rh3Te8", "space_group": "R-3", "share_of_atoms": 0.611, "formation_energy_eV_per_atom": -0.411, "structure_is_from": "the Materials Project"}, {"formula": "Te", "share_of_atoms": 0.389}], "energy_above_that_mixture_meV_per_atom": 135}, "notes_on_the_results": {"notes": ["In a separate calculation of its elastic constants at 0 K, a strain lowered the structure's energy, so it came out mechanically unstable. These values are for it undistorted.", "Through its 6 Te, Rh shares edges with 2 Rh, and corners with 2 Rh (Rh–Te–Rh 180°).", "The strongest bonds, judged by their lengths, form layers, and the shortest contact between those is Te–Te at 3.47 Å.", "No lower state came from starting with parallel or opposed spins."]}, "run_times": {"relaxation_and_ground_state": ["The learned potential PET-MAD, first guess at the structure, which DFT may not use (6 atoms): 11 s on 4 vCPUs (Intel Xeon).", "r²SCAN+rVV10 single point, 9 runs (6 atoms): from 7 s (200 k-points, light settings) to 16 s (200 k-points, spin-polarised, light settings) on 4 vCPUs (AMD EPYC), summing to 98 s.", "r²SCAN+rVV10 single point, 4 runs (12 atoms, spin-polarised, light settings): from 9 s (135 k-points) to 11 s (120 k-points) on 16 vCPUs (AMD EPYC), summing to 41 s.", "r²SCAN+rVV10 relaxation, 2 runs (6 atoms): 11 s (216 k-points, 8 steps) and 11 s (560 k-points, 7 steps) on 16 vCPUs (AMD EPYC).", "r²SCAN+rVV10 single point with band energies (6 atoms, 240 k-points, bands at 235 k-points): 9 s on 16 vCPUs (AMD EPYC).", "r²SCAN+rVV10 single point with density of states (6 atoms, 135 k-points, 1,080-point k-mesh for the density of states): 10 s on 16 vCPUs (AMD EPYC).", "r²SCAN+rVV10+SOC single point with density of states (6 atoms, 135 k-points, 1,080-point k-mesh for the density of states): 33 s on 16 vCPUs (AMD EPYC).", "Together these used 38 vCPU-minutes."]}}